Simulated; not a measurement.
{"guest": "Ag", "face": "C54-TiSi₂(131)", "about": "Ag in place of Ti, from the face inwards. That bears on whether it gathers at the face of a growing film of TiSi2, or is buried in it. The face was cut from the crystal with a = 4.81, b = 8.27, c = 8.54 Å, with Si and Ti outermost.", "method": "Plane-wave PAW DFT in VASP 6.6.1, with its usual datasets at 450 eV. rev-vdW-DF2 made the structures, from the proposals of the learned potential PET-MAD. RPBE, BEEF-vdW and r²SCAN+rVV10 are single points on those, with all lengths scaled to each one's own lattice. The face is an ideal one, in a small cell with no other defect, and energies are electronic unless they say otherwise. The slab is Ti20Si40, 9.8 Å thick with its lowest 18 atoms held, in a cell of 0.74 nm² by 23.3 Å. Its k-mesh is 3×2 shifted for structures and 4×4 shifted for energies, which are extrapolated from a Gaussian smearing of 0.2 eV, and have a dipole correction. The slab's runs have no spin, and each state was tested for a magnet from one start in rev-vdW-DF2. Against rev-vdW-DF2's, lengths are +0.7% in RPBE, -0.1% in BEEF-vdW, -0.4% in r²SCAN+rVV10. The guest is counted from solid Ag, and the atom that it replaces from solid Ti, which needn't be in equilibrium with this compound.", "search": "One Ti atom was replaced in each of 4 of its planes. At each site, PET-MAD relaxed 32 starts up to 1.5 Å off the site, and DFT the lowest one or two that stayed within 2.4 Å of it and left the other atoms on theirs. Any structure in which whole planes of the film had slid was set aside, even if lower, since these values are for the unfaulted film. The guest may be lower between the atoms, on top of the face, or where a neighbour has filled the site, none of which is sought here, and nor is any barrier.", "known_errors": ["Our check against measurements, mostly quoted ones, had only lone atoms in pure metals, with no halogen and only two on a lattice site. It added the interstitials' zero-point energies. For the deepest H's energy against the enthalpy of solution in the bulk, in 14 cases (H), rev-vdW-DF2 was off by a mean 0.11 eV (24% of their mean size), and by 21% in the changes between them, which met our mark. The first figure is 42% in RPBE, 52% in BEEF-vdW and 23% in r²SCAN+rVV10. For the face's state against the deepest, beside the enthalpy of segregation, in 15 cases (C, S, Si and H), rev-vdW-DF2 was off by a mean 0.29 eV (23% of their mean size), and by 56% in the changes between them, which missed our mark. The first figure is 25% in RPBE, 25% in BEEF-vdW and 30% in r²SCAN+rVV10. Those on a lattice site were off by 0.70 eV (50%) and 0.75 eV (79%), against measurements that we had marked beforehand as weak.", "In random samples, the differences between a case's states and tops moved by a mean 0.01 eV (1% of their mean size) and at most 0.10 eV, in 174 cases, with two more k-points each way in rev-vdW-DF2. Lone atoms' formation energies then moved by a mean 0.01 eV (1% of their mean size) and at most 0.14 eV, in 171 cases. The Bader charges' grid wasn't tested.", "Our DFT code, a second code with its own datasets, differed on the energies between states and tops by a mean 0.02 eV (1% of their mean size) and at most 0.14 eV, in 122 cases, and in r²SCAN+rVV10 by a mean 0.02 eV (1% of their mean size) and at most 0.15 eV, in 122 cases. It didn't repeat the formation energies.", "On lattice sites, a larger slab moved those differences in rev-vdW-DF2 by a mean 0.11 eV (13% of their mean size) and at most 0.53 eV, in 18 cases, and the formation energies by a mean 0.09 eV (5% of their mean size) and at most 0.59 eV, in 20 cases.", "Between the atoms, a larger slab moved those differences in rev-vdW-DF2 by a mean 0.08 eV (4% of their mean size) and at most 0.37 eV, in 9 cases, and the formation energies by a mean 0.05 eV (4% of their mean size) and at most 0.20 eV, in 9 cases.", "With three times the starts, on the same potential, 1 of 119 states and 1 of 15 tops were new or over 0.05 eV lower."], "sites": [{"site_under_the_outermost_atoms_Å": 0.0, "the_guest_lies": "in the site", "formation_energy_eV": {"rev-vdW-DF2": 0.98, "RPBE": 1.0, "BEEF-vdW": 1.14, "r²SCAN+rVV10": 1.19, "range": "0.21 eV, 19% of their mean size", "signs": "agree"}, "energy_over_that_at_4.6_Å_eV": {"rev-vdW-DF2": -2.03, "RPBE": -1.97, "BEEF-vdW": -2.07, "r²SCAN+rVV10": -2.09, "range": "0.12 eV, 6% of their mean size", "signs": "agree"}, "in_rev-vdW-DF2": {"move_off_the_site_Å": 0.18, "height_over_the_clean_face's_outermost_atoms_Å": -0.22, "nearest_neighbours_Å": {"Si": [2.58, 2.6, 2.62, 2.69, 2.76, 2.86, 2.97], "Ti": [2.98]}, "bader_charge_e": -0.32, "largest_move_of_a_film_atom_Å": 0.22, "it_and_its_neighbours_Å": "Ag 0.00 0.00 -0.22; Si 0.62 2.47 -0.66; Si -1.56 -2.04 -0.62; Si 1.58 -2.08 -0.45; Si 1.49 0.64 -2.38; Si -1.48 0.67 -2.45; Si -2.84 0.09 0.08; Si 2.96 0.06 0.09; Ti 0.01 -1.44 -2.83"}}, {"site_under_the_outermost_atoms_Å": 0.6, "the_guest_lies": "in the site", "formation_energy_eV": {"rev-vdW-DF2": 2.15, "RPBE": 2.17, "BEEF-vdW": 2.3, "r²SCAN+rVV10": 2.46, "range": "0.31 eV, 14% of their mean size", "signs": "agree"}, "energy_over_that_at_4.6_Å_eV": {"rev-vdW-DF2": -0.86, "RPBE": -0.81, "BEEF-vdW": -0.91, "r²SCAN+rVV10": -0.82, "range": "0.10 eV, 12% of their mean size", "signs": "agree"}, "in_rev-vdW-DF2": {"move_off_the_site_Å": 0.19, "height_over_the_clean_face's_outermost_atoms_Å": -0.58, "nearest_neighbours_Å": {"Si": [2.6, 2.61, 2.69, 2.72, 2.79, 2.84, 2.84, 2.86], "Ti": [3.03]}, "bader_charge_e": -0.33, "largest_move_of_a_film_atom_Å": 0.31, "it_and_its_neighbours_Å": "Ag 0.00 0.00 -0.58; Si -0.56 -2.47 0.03; Si 1.58 1.99 0.01; Si 0.71 -1.89 -2.35; Si -1.54 2.15 0.08; Si -2.78 -0.16 -0.56; Si 2.84 -0.14 -0.58; Si -1.39 0.52 -3.00; Si 1.51 0.54 -2.94; Ti 0.05 2.56 -2.20"}}, {"site_under_the_outermost_atoms_Å": 2.8, "the_guest_lies": "in the site", "formation_energy_eV": {"rev-vdW-DF2": 3.21, "RPBE": 3.2, "BEEF-vdW": 3.45, "r²SCAN+rVV10": 3.54, "range": "0.34 eV, 10% of their mean size", "signs": "agree"}, "energy_over_that_at_4.6_Å_eV": {"rev-vdW-DF2": 0.2, "RPBE": 0.22, "BEEF-vdW": 0.25, "r²SCAN+rVV10": 0.26, "range": "0.06 eV, 26% of their mean size", "signs": "agree"}, "in_rev-vdW-DF2": {"move_off_the_site_Å": 0.1, "height_over_the_clean_face's_outermost_atoms_Å": -2.92, "nearest_neighbours_Å": {"Si": [2.6, 2.62, 2.65, 2.68, 2.79, 2.84, 2.85, 2.87, 3.14]}, "bader_charge_e": -0.35, "largest_move_of_a_film_atom_Å": 0.47, "it_and_its_neighbours_Å": "Ag 0.00 0.00 -2.92; Si 0.65 -1.76 -4.71; Si -1.48 2.08 -2.33; Si -0.66 -2.42 -2.07; Si 1.49 2.07 -2.09; Si 1.42 0.70 -5.22; Si 2.84 -0.02 -2.85; Si -2.84 -0.04 -2.82; Si -1.47 0.68 -5.29; Si 1.57 -0.71 -0.29"}}, {"site_under_the_outermost_atoms_Å": 4.6, "the_guest_lies": "in the site", "formation_energy_eV": {"rev-vdW-DF2": 3.01, "RPBE": 2.98, "BEEF-vdW": 3.21, "r²SCAN+rVV10": 3.28, "range": "0.30 eV, 10% of their mean size", "signs": "agree"}, "in_rev-vdW-DF2": {"move_off_the_site_Å": 0.05, "height_over_the_clean_face's_outermost_atoms_Å": -4.56, "nearest_neighbours_Å": {"Si": [2.62, 2.63, 2.64, 2.64, 2.84, 2.85, 2.9, 2.92, 3.0, 3.09]}, "bader_charge_e": -0.34, "largest_move_of_a_film_atom_Å": 0.3, "it_and_its_neighbours_Å": "Ag 0.00 0.00 -4.56; Si 1.46 -2.12 -5.06; Si -0.66 1.75 -2.71; Si 0.65 2.45 -5.28; Si -1.47 -2.08 -5.24; Si 2.84 0.04 -4.54; Si -2.85 0.04 -4.56; Si -1.46 -0.74 -2.16; Si 1.43 0.63 -7.02; Si -1.50 0.67 -7.07; Si 1.53 -0.70 -1.97"}}], "run_times": ["rev-vdW-DF2 single points on a crystal at several volumes in VASP, 3 runs (1 to 6 atoms): 347 to 784 s each on 16 vCPUs (AMD EPYC).", "RPBE single points on a crystal at several volumes in VASP, 3 runs (1 to 6 atoms): 27 to 281 s each on 16 vCPUs (AMD EPYC).", "BEEF-vdW single points on a crystal at several volumes in VASP, 3 runs (1 to 6 atoms): 414 to 917 s each on 16 vCPUs (AMD EPYC).", "r²SCAN+rVV10 single points on a crystal at several volumes in VASP, 3 runs (1 to 6 atoms): 118 to 1,004 s each on 16 vCPUs (AMD EPYC).", "a search with the learned potential PET-MAD, 5 runs (60 atoms): 37 to 64 s each on 16 vCPUs (AMD EPYC, Intel Xeon).", "rev-vdW-DF2 relaxation of a slab in VASP, with the learned potential PET-MAD choosing the steps, 7 runs (60 atoms): 706 to 1,246 s each on 16 vCPUs (AMD EPYC, Intel Xeon).", "rev-vdW-DF2 single point on a slab in VASP, with Bader's charges by critic2, 5 runs (60 atoms): 597 to 868 s each on 16 vCPUs (AMD EPYC, Intel Xeon).", "RPBE, BEEF-vdW and r²SCAN+rVV10 single points on a slab in VASP, 5 runs (60 atoms): 2,307 to 3,370 s each on 16 vCPUs (AMD EPYC).", "rev-vdW-DF2 test for spin in VASP, 5 runs (60 atoms): 914 to 5,077 s each on 16 vCPUs (AMD EPYC, Intel Xeon)."]}